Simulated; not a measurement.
{"material": "amorphous Si₄O₅N₂", "defect": "Sn in place of Si", "method": "These results are calculated by density functional theory, in the hybrid HSE06 unless a key names another functional. The film is modelled by 6 periodic cells, with no surface, which were chosen from 32 for a low energy, a wide gap and few dangling bonds. First learned NEP potentials quenched them from the melt at about 4 K/ps and a chosen density, with springs against gas molecules, and the learned PET-MAD-S 1.6 annealed those. r²SCAN then aged each by keeping whichever of over 100 local disturbances lowered it, and r²SCAN+rVV10 relaxed it to zero stress. Plain r²SCAN then relaxed its atoms once more. Each site is a random Si atom of a cell. The film only relaxes about the defect, and isn't melted or annealed with it, so an impurity that was there during growth may be bonded otherwise. Our plane-wave PAW DFT code relaxed each charge at fixed volume and spin, first in r²SCAN (500 eV) from distorted starts and from the neighbouring charges' structures, and then in HSE06 (450 eV) from the best of those, at the k-point (¼, ¼, ¼), with Γ too for the band edges. Spin–orbit coupling and zero-point motion are left out. Charged cells have Kumagai and Oba's correction, and vertical levels that of Gake et al., both in our own code, with the film's dielectric constants from perturbation theory in r²SCAN, at Γ in one to three of its cells.", "known_error": "In our tests, mostly on vacancies, H and main-group guests in oxides and nitrides, a site's thermodynamic level in HSE06 moved by 0.05 eV in VASP at the same structures (root mean square), by 0.2 in a cell four times as large, and by 0.2 with 60% more starts, which moved a mean of six sites by 0.1. Most hardly moved, and a few by 1 eV or more. Those starts moved HSE06's vertical levels by 0.4 eV, and formation energies in both HSE06 and r²SCAN by 0.2, apart from two sites in Si₃N₄. Where we compared them, HSE06's gaps of such cells lay from about 1.5 eV under measured ones (SiO₂ and AlN) to about 1 over (Nb₂O₅), so whether a level near an edge is in a real film's gap isn't settled.", "check_against_measurements": "We found no measured level of an identified defect in an amorphous nitride. In HSE06, eleven vertical levels in amorphous oxides were 0.9 eV from measured absorption, photoemission and detrapping energies (root mean square), which misses our bar of 0.6, though an absorption also has the attraction that these leave out. The error in a change was 1.2 eV, against 2.1 for predicting none. HSE06's thermodynamic levels in two silicate glasses failed against redox potentials in melts: under 80% of pairs were in order, and changes were worse than predicting none. A melt compensates each charge and these cells don't, and the errors follow the defect's charge, by about 1 eV for each unit.", "warnings": ["Some of these results are doubtful; see the notes after them."], "definitions": "A level is the Fermi level at which two relaxed charges are equal in energy, whatever barrier lies between them. A vertical level keeps the atoms of its first charge, and has no attraction between electron and hole. Each method's edges are its own highest filled and lowest empty levels of the same cell with nothing added. They can be tail states, and they and the film's own traps can lie on the miscoordinated atoms that a fast quench leaves. U is the level at which a charge gains an electron less that at which it loses one. It is given only at sites where every carrier is on or beside the defect, and the spin on the Sn changes in both steps with no bond between anions made or broken, so its mean needn't be the difference of the mean levels. A carrier counts as spread if under about half of it lies in a sphere of 15 atoms' volume. So small a cell can't hold a shallow, hydrogen-like state. A state with no unpaired electron is spin-restricted. Each method has its own state of each charge, which is the lowest that it found, except that one with a spread carrier has to be 0.7 eV lower to count, and one with a carrier trapped elsewhere 0.5 eV. Charges that weren't tried can be lower, as the film itself can trap further carriers. A bond is any contact within 0.45 Å of the covalent radii's sum that no third atom bridges at over 80°. Formation energies have the Fermi level at the method's own valence edge, and exchange atoms with grey Sn and Si. They leave out what the glass itself gained, where undoing the defect shows a gain. If the Sn held all the change, its formal valence would be the charge plus 4. An atom's spin or share is that in its Voronoi cell.", "charges_tried": ["+1", "0", "−1", "−2"], "site": "5 of 6", "place_angstrom": [10.4, 10.98, 10.72], "bonds_of_the_Si_that_was_there_in_r2scan": "O at 1.61, O at 1.64, N at 1.75, N at 1.76 Å", "the_host_cells_atoms_by_number_of_bonds_in_r2scan": {"N": {"2": 1, "3": 19}, "O": {"2": 49, "3": 1}, "Si": {"4": 40}}, "structure_before_relaxing_made_from_the_r2scan_host": {"lattice_angstrom": [[11.436, -0.091, 0.064], [-0.092, 11.406, 0.148], [0.065, 0.148, 11.152]], "positions_angstrom": {"N1": [10.45, 8.49, 7.92], "N2": [9.74, 11.21, 1.17], "N3": [2.96, 6.52, 1.05], "N4": [5.6, 7.33, 1.32], "N5": [2.16, 5.39, 9.82], "N6": [3.51, 3.82, 0.92], "N7": [4.33, 5.38, 3.16], "N8": [11.22, 1.05, 9.98], "N9": [2.45, 9.31, 1.1], "N10": [0.33, 5.61, 5.06], "N11": [7.03, 7.51, 9.93], "N12": [4.31, 1.19, 1.29], "N13": [8.2, 6.93, 7.5], "N14": [7.2, 0.73, 1.1], "N15": [5.28, 9.98, 1.99], "N16": [6.26, 11.31, 6.02], "N17": [2.19, 2.65, 9.19], "N18": [9.1, 6.66, 4.91], "N19": [1.09, 6.95, 7.54], "N20": [9.8, 6.37, 9.81], "O21": [4.19, 5.6, 5.84], "O22": [6.23, 3.07, 0.58], "O23": [2.22, 8.06, 9.94], "O24": [4.86, 5.73, 10.52], "O25": [0.94, 4.33, 7.57], "O26": [7.29, 8.11, 3.23], "O27": [6.69, 2.39, 7.07], "O28": [11.41, 8.08, 5.4], "O29": [8.11, 5.45, 2.86], "O30": [5.93, 6.0, 7.82], "O31": [3.61, 6.83, 8.09], "O32": [10.62, 11.05, 7.28], "O33": [7.74, 1.95, 4.75], "O34": [1.38, 9.65, 6.94], "O35": [5.77, 0.77, 3.4], "O36": [5.89, 3.79, 4.95], "O37": [8.21, 4.31, 6.11], "O38": [3.22, 10.98, 3.24], "O39": [0.96, 0.05, 1.4], "O40": [11.27, 3.72, 9.96], "O41": [10.38, 4.05, 3.48], "O42": [2.35, 0.18, 10.29], "O43": [8.47, 3.08, 1.95], "O44": [10.83, 7.11, 2.96], "O45": [11.01, 2.24, 1.1], "O46": [3.73, 8.16, 3.11], "O47": [1.71, 4.38, 3.02], "O48": [0.44, 7.33, 0.61], "O49": [10.23, 5.76, 7.17], "O50": [0.22, 10.03, 10.8], "O51": [4.71, 2.51, 9.94], "O52": [1.6, 0.58, 7.84], "O53": [6.08, 8.7, 7.55], "O54": [3.87, 2.71, 3.37], "O55": [4.31, 1.54, 7.54], "O56": [10.2, 5.16, 1.26], "O57": [7.99, 11.05, 3.52], "O58": [0.58, 2.87, 4.9], "O59": [8.27, 10.01, 7.29], "O60": [7.67, 9.54, 1.24], "O61": [1.11, 0.33, 5.26], "O62": [4.05, 4.14, 7.96], "O63": [9.16, 7.47, 0.86], "O64": [9.38, 10.39, 9.61], "O65": [6.46, 6.28, 4.73], "O66": [7.49, 5.68, 11.44], "O67": [6.15, 11.28, 8.44], "O68": [10.83, 0.9, 3.4], "O69": [8.9, 2.52, 10.7], "O70": [1.83, 1.58, 3.05], "Si71": [0.71, 1.43, 4.19], "Si72": [5.82, 1.01, 7.18], "Si73": [3.29, 4.06, 2.65], "Si74": [7.16, 3.13, 5.7], "Si75": [1.98, 7.77, 0.42], "Si76": [6.14, 6.56, 11.08], "Si77": [6.46, 8.71, 1.93], "Si78": [10.53, 6.76, 1.38], "Si79": [0.43, 4.24, 4.03], "Si80": [8.2, 10.95, 1.85], "Si81": [5.21, 5.24, 4.64], "Si82": [10.77, 6.86, 4.54], "Si83": [9.67, 10.0, 8.05], "Si84": [0.43, 5.59, 6.76], "Si85": [7.76, 6.69, 3.84], "Si86": [3.83, 2.69, 8.61], "Si87": [9.7, 7.01, 8.34], "Si88": [2.21, 6.85, 8.86], "Si89": [10.54, 2.49, 10.7], "Si90": [0.77, 11.15, 6.87], "Si91": [4.67, 2.62, 0.38], "Si92": [5.69, 0.29, 1.81], "Si93": [3.62, 9.64, 2.38], "Si94": [8.71, 5.83, 6.33], "Si95": [0.4, 8.38, 6.9], "Si96": [3.38, 1.22, 2.77], "Si97": [1.27, 4.06, 9.17], "Si98": [7.68, 2.35, 0.74], "Si99": [6.68, 10.19, 7.3], "Si100": [4.44, 5.62, 7.44], "Si101": [7.05, 0.5, 4.37], "Si102": [8.53, 6.79, 10.74], "Si103": [6.75, 7.35, 8.24], "Si104": [4.18, 6.84, 2.22], "Si105": [1.48, 10.52, 0.4], "Si106": [1.43, 1.13, 9.33], "Si107": [9.27, 4.42, 2.36], "Si108": [3.35, 5.38, 11.11], "Si109": [11.04, 0.76, 1.8], "Sn110": [10.4, 10.98, 10.72]}}, "gap_in_hse06_ev": 5.08, "gap_in_r2scan_ev": 4.14, "levels": [{"charges": "+1/0", "above_valence_edge_in_hse06_ev": 0.19, "below_conduction_edge_in_hse06_ev": 4.89, "above_valence_edge_in_r2scan_ev": -0.4, "notes_on_hse06": ["Here a carrier lies mainly on the film's atoms beyond the defect's first neighbours at charge +1, in a trap that the film has anyway or that the defect made."]}, {"charges": "0/−1", "above_valence_edge_in_hse06_ev": 3.31, "below_conduction_edge_in_hse06_ev": 1.77, "above_valence_edge_in_r2scan_ev": 2.53}, {"charges": "−1/−2", "above_valence_edge_in_hse06_ev": 2.75, "below_conduction_edge_in_hse06_ev": 2.34, "above_valence_edge_in_r2scan_ev": 2.13}, {"charges": "0/−2", "above_valence_edge_in_hse06_ev": 3.03, "below_conduction_edge_in_hse06_ev": 2.05, "above_valence_edge_in_r2scan_ev": 2.33}], "vertical_levels": [{"from_charge": "0", "to_charge": "−1", "above_valence_edge_in_hse06_ev": 4.92, "below_conduction_edge_in_hse06_ev": 0.16}, {"from_charge": "−1", "to_charge": "0", "above_valence_edge_in_hse06_ev": 1.57, "below_conduction_edge_in_hse06_ev": 3.52}, {"from_charge": "−1", "to_charge": "−2", "above_valence_edge_in_hse06_ev": 5.13, "below_conduction_edge_in_hse06_ev": -0.04, "notes_on_hse06": ["Here it lies within the conduction band."]}, {"from_charge": "−2", "to_charge": "−1", "above_valence_edge_in_hse06_ev": 1.32, "below_conduction_edge_in_hse06_ev": 3.76}], "u_by_charge_in_hse06_ev": {"−1": -0.56}, "states_in_hse06": [{"charge": "+1", "unpaired_electrons": 1, "carriers": "some trapped elsewhere in the film", "lowest_of_the_charges_tried_at_fermi_levels": "below 0.19 eV", "formation_energy_in_r2scan_ev": 4.45, "correction_included_in_hse06_ev": 0.48, "bonds_of_the_added_Sn": "O at 1.91, O at 1.95, N at 2.01, N at 2.04 Å", "atoms_with_most_spin": [{"atom": "N20", "spin": 0.81, "from_the_added_atom_angstrom": 4.6, "bonds": "Si at 1.67, Si at 1.70 Å"}], "unpaired_electrons_tried_in_either_method": [1], "starts": {"HSE06": 3, "r²SCAN": 15}, "largest_force_ev_per_angstrom": 0.012, "relaxed_positions_of_atoms_that_moved_over_0.15_angstrom": {"N2": [9.68, 11.18, 1.45], "O50": [0.36, 9.85, 10.74], "O57": [7.85, 10.98, 3.64], "O59": [8.26, 9.98, 6.89], "O61": [1.27, 0.41, 5.3], "O63": [9.31, 7.56, 0.65], "O64": [9.07, 10.25, 9.28], "Si80": [8.13, 10.94, 2.01], "Si83": [9.6, 9.99, 7.77], "Si87": [9.73, 7.05, 8.18], "Sn110": [10.19, 10.85, 10.71]}}, {"charge": "0", "unpaired_electrons": 0, "lowest_of_the_charges_tried_at_fermi_levels": "above 0.19 eV and below 3.03 eV", "formation_energy_in_r2scan_ev": 4.05, "bonds_of_the_added_Sn": "O at 1.91, O at 1.95, N at 2.01, N at 2.05 Å", "unpaired_electrons_tried_in_either_method": [0], "starts": {"HSE06": 1, "r²SCAN": 14}, "largest_force_ev_per_angstrom": 0.018, "relaxed_positions_of_atoms_that_moved_over_0.15_angstrom": {"N1": [10.42, 8.48, 7.76], "N2": [9.67, 11.18, 1.45], "N16": [6.1, 11.33, 6.03], "O50": [0.37, 9.86, 10.73], "O57": [7.84, 11.01, 3.65], "O59": [8.25, 10.01, 6.88], "O61": [1.26, 0.39, 5.31], "O64": [9.07, 10.25, 9.27], "Si80": [8.12, 10.94, 2.01], "Si83": [9.59, 9.96, 7.76], "Sn110": [10.18, 10.84, 10.7]}}, {"charge": "−1", "unpaired_electrons": 1, "carriers": "on or beside the defect", "formation_energy_in_r2scan_ev": 6.58, "correction_included_in_hse06_ev": 0.2, "bonds_of_the_added_Sn": "O at 2.02, O at 2.03, N at 2.18, N at 2.18 Å", "atoms_with_most_spin": [{"atom": "Sn110", "spin": 0.48}, {"atom": "O64", "spin": 0.16, "from_the_added_atom_angstrom": 2.0, "bonds": "Si at 1.58, Sn at 2.03 Å"}, {"atom": "N2", "spin": 0.13, "from_the_added_atom_angstrom": 2.2, "bonds": "Si at 1.64, Si at 1.66, Sn at 2.18 Å"}], "unpaired_electrons_tried_in_either_method": [1], "starts": {"HSE06": 1, "r²SCAN": 16}, "largest_force_ev_per_angstrom": 0.016, "relaxed_positions_of_atoms_that_moved_over_0.15_angstrom": {"N1": [10.41, 8.56, 7.71], "N2": [9.7, 11.17, 1.53], "N16": [6.06, 11.34, 6.01], "N20": [9.82, 6.56, 9.77], "O32": [10.7, 10.93, 6.62], "O34": [1.48, 9.6, 6.81], "O50": [0.44, 9.83, 10.71], "O52": [1.42, 0.43, 7.89], "O57": [7.8, 11.01, 3.67], "O59": [8.22, 9.94, 6.64], "O61": [1.53, 0.46, 5.28], "O64": [9.17, 10.77, 8.82], "O67": [6.31, 11.25, 8.39], "O68": [11.0, 0.86, 3.53], "Si71": [0.9, 1.45, 4.2], "Si80": [8.17, 10.95, 2.04], "Si83": [9.61, 10.07, 7.47], "Si90": [0.87, 11.11, 6.72], "Si101": [6.88, 0.53, 4.42], "Sn110": [10.06, 10.61, 10.65]}}, {"charge": "−2", "unpaired_electrons": 0, "carriers": "on or beside the defect", "lowest_of_the_charges_tried_at_fermi_levels": "above 3.03 eV", "formation_energy_in_r2scan_ev": 8.71, "correction_included_in_hse06_ev": 1.01, "bonds_of_the_added_Sn": "O at 2.08, N at 2.22, N at 2.31 Å", "unpaired_electrons_tried_in_either_method": [0, 2], "starts": {"HSE06": 1, "r²SCAN": 19}, "largest_force_ev_per_angstrom": 0.027, "relaxed_positions_of_atoms_that_moved_over_0.15_angstrom": {"N1": [10.33, 8.55, 7.64], "N2": [9.74, 11.12, 1.43], "N20": [9.85, 6.58, 9.79], "O32": [10.59, 10.89, 6.55], "O50": [0.4, 9.76, 10.82], "O52": [1.31, 0.54, 7.75], "O53": [6.22, 8.81, 7.64], "O59": [8.15, 9.59, 6.07], "O61": [1.42, 0.37, 5.18], "O64": [8.41, 10.57, 8.14], "Si71": [0.86, 1.44, 4.13], "Si83": [9.39, 9.88, 7.04], "Si90": [0.76, 11.1, 6.66], "Si99": [6.97, 10.26, 7.28], "Si106": [1.3, 1.09, 9.27], "Sn110": [9.95, 10.47, 10.52]}}], "notes_on_the_results": {"warnings": ["HSE06 often shares a hole between two O in silica, as at five of our six sites of Al there, where spin resonance finds it on one."]}}